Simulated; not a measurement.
{"formula": "Nb6Mo3Mn", "space_group": "P2_1/m", "property": "orbital make-up of the electronic states", "method": {"name": "r²SCAN, with Löwdin's projections of the states", "program": "our DFT code", "known_error": "In our tests on 61 crystals, our DFT code and VASP agreed within 0.05 eV on a centre and 1 point on a share nine times in ten, but another choice of orbitals often changes a share by 10 to 60% of itself, and typically moves a centre by 0.1 eV, or by 0.3 for an early metal's d and 0.7 for a metal's p."}, "notes": ["Our DFT code projects the states on free atoms' orbitals, made orthogonal by Löwdin's method, and our own script averages over energy, so counts and shares are approximate.", "A shell's centre is the mean energy of the middle 80% of its filled states, over all its element's atoms, and its marks are the means around their 10% and 90% points. Its count includes its share of the bonds, so a formally empty shell has one too.", "Energies are from the Fermi level, and states are counted down to −12 eV, or −17 for Nb 4d and Mo 4d. A shell may have gaps between its marks, so its centre is a mean and needn't be a level. Weight in a distant band can pull a mark far out, and the centre too.", "Densities of states are of both spins, and are converged to about 5%, except beside narrow peaks and in dips. Those at the Fermi level are averaged over about 0.1 eV, so beside a steep edge they take in its tail.", "The rest of the states lies in shells that aren't named, such as most elements' outer s, or in no orbital, as between the atoms. Most metals' empty p shells aren't projected on, so their neighbours' counts and shares take in part of that weight.", "The remaining notes are on the crystal's structure and ground state.", "r²SCAN can give a metal moments that are too large, or that the real one lacks, and can choose the wrong order."], "structure": {"cell": {"a": 7.916, "b": 4.545, "c": 9.691, "beta": 105.85}, "sites": [["Nb", "2e", 0.0471, 0.25, 0.3992], ["Nb", "2e", 0.2472, 0.25, 0.9958], ["Nb", "2e", 0.3527, 0.25, 0.2922], ["Nb", "2e", 0.4456, 0.25, 0.599], ["Nb", "2e", 0.656, 0.25, 0.2004], ["Nb", "2e", 0.8563, 0.25, 0.8026], ["Mo", "2e", 0.1539, 0.25, 0.702], ["Mo", "2e", 0.7485, 0.25, 0.5017], ["Mo", "2e", 0.9472, 0.25, 0.0989], ["Mn", "2e", 0.5493, 0.25, 0.9037]], "relaxed_in": "r²SCAN", "starting_structure": "a calculated one from the Alexandria database"}, "values": {"filled_shells": {"Nb 4d": {"electrons_per_atom": 4.2, "centre_eV": -2.01, "lower_mark_eV": -3.8, "upper_mark_eV": -0.5}, "Mo 4d": {"electrons_per_atom": 5.3, "centre_eV": -2.04, "lower_mark_eV": -3.7, "upper_mark_eV": -0.6}, "Mn 3d": {"electrons_per_atom": 5.6, "centre_eV": -2.46, "lower_mark_eV": -3.6, "upper_mark_eV": -0.6}}, "states_at_the_fermi_level_per_eV_per_atom": 0.77, "mean_states_per_eV_per_atom_in_ranges_from_the_fermi_level": {"−1.5 to 0 eV": 1.23, "−0.3 to 0 eV": 0.86, "0 to 0.3 eV": 0.66, "0 to 1.5 eV": 0.62}, "shares_at_the_fermi_level_percent": {"Nb 4d": 51, "Mo 4d": 23, "Mn 3d": 11, "the rest": 16}, "states_at_the_fermi_level_per_eV_per_atom_of_its_element": {"Nb 4d": 0.66, "Mo 4d": 0.59, "Mn 3d": 0.84}}, "ground_state": {"method": "r²SCAN", "program": "our DFT code", "energy_above_hull_meV_per_atom": 39, "magnetic_order": "antiferromagnetic"}, "notes_on_the_results": {"notes": ["Within 1.5 eV of the Fermi level the density of states, per eV and atom and averaged over about 0.1 eV, is highest (1.47) at −0.65 eV. Within 1.5 eV of the Fermi level it is lowest (0.48) at +1.20 eV."]}, "run_times": {"this_property": ["Our DFT code, r²SCAN single point with density of states (40 atoms, 96 k-points, 525-point k-mesh for the density of states, spin-polarised): 19 min on 16 vCPUs (Intel Xeon)."]}}